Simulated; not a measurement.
{"formula": "ZrRhGe", "space_group": "P-62m", "property": "Bader charges", "method": {"name": "r²SCAN, with Bader's analysis of the density", "program": "our DFT code", "known_error": "In our tests on over 100 crystals, our DFT code's and VASP's mean charges of an element differed by 0.01 e in the median, and by about 0.3 e at most, in perchlorates, where our DFT code's match a calculation with all the electrons."}, "notes": ["Sites are numbered by element in the order of the structure's list, and are given only where an element's atoms differ by 0.05 e or more.", "A Bader charge is not an oxidation state: in a salt it's usually smaller, and in an alloy it also counts how the atoms share the space.", "Our own script averages the atoms' charges, and gives any maximum of the density on a bond between two like atoms of a non-metal or metalloid to those atoms.", "Electrons between the atoms, as in an electride, count as an atom's unless the density has a maximum there."], "caution": "The crystal's structure or ground state is in some doubt; see the notes after the results.", "structure": {"cell": {"a": 6.999, "c": 3.596}, "sites": [["Zr", "3f", 0.3956, 0, 0], ["Rh", "1a", 0, 0, 0], ["Rh", "2d", "1/3", "2/3", 0.5], ["Ge", "3g", 0.7356, 0, 0.5]], "relaxed_in": "r²SCAN", "starting_structure": "a calculated one from the Open Quantum Materials Database"}, "values": {"mean_charges_e": {"Zr": 1.69, "Rh": -1.32, "Ge": -0.38}, "charges_of_unlike_sites_e": {"Rh1": -0.99, "Rh2": -1.48}, "mean_basin_volumes_Å3": {"Zr": 13.5, "Rh": 19.9, "Ge": 17.4}}, "ground_state": {"method": "r²SCAN", "program": "our DFT code", "energy_above_hull_meV_per_atom": 89, "magnetic_order": "none"}, "notes_on_the_results": {"notes": ["The remaining notes are on the crystal's structure and ground state.", "The crystal lies 89 meV per atom above another structure of this formula, one from the Materials Project in space group Pnma."]}, "run_times": {"this_property": ["Our DFT code, r²SCAN single point with Bader charges (9 atoms, 686 k-points): 48 s on 4 vCPUs (Intel Xeon)."]}}